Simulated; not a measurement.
{"material": "amorphous Mg₀.₆Hf₀.₄O₁.₄ on monolayer WS₂", "family": "amorphous insulators on monolayer channels", "design": {"channel": "WS2", "host": "Mg", "guest": "Hf", "share": 0.4, "nitrogen": 0}, "what": "band alignment of amorphous Mg₀.₆Hf₀.₄O₁.₄ and monolayer WS₂, as the mean of 16 stacks", "method": "A stack is periodic, with one perfect trigonal prismatic sheet of 12 formula units between the two faces of a film of the insulator. The film was melted and quenched alone by the learned potential PET-MAD, with every mass set to 25 u, and four hydrogens on each face, which extra anions balance (two H₂O in an oxide). Restraints kept it within 21 Å, the anions apart, and each hydrogen on an anion near its face. That potential, with D3's dispersion, laid the sheet on the film and set the stack's height. Then r²SCAN+rVV10 relaxed its atoms for up to about eight steps at Γ, and r²SCAN at one other k-point lined up the sheet and the film's middle by the potentials at their atoms. The insulator's edges are medians over 6 cells of the glass alone, which PET-MAD quenched and r²SCAN relaxed. They are from PBE0 with 1/ε∞ of exact exchange, in one snapshot of PET-MAD's zero-point and 300 K vibrations. The sheet is cut from the 2H crystal, as r²SCAN+rVV10 relaxes that. Its edges are the free sheet's in HSE06, each moved as spin–orbit coupling moves r²SCAN's. The code is our DFT code, but for the crystal, the spin–orbit shifts and the glass's ε∞, which are VASP's. The optical permittivity is from r²SCAN in VASP.", "check_against_measurements": {"summary": "This method failed its check, against 20 barriers for holes by photoemission on MoS₂ and WS₂ of one or more layers. A change of insulator was 1.31 eV off (root mean square), where 0.5 was allowed and predicting no change gives 1.28. The values were 1.0 eV off, and the worst, one each of TiO₂ and ZnO, 2.5 eV. Three changes of channel on silica were 0.95 eV off, against 0.57. Six conduction edges by internal photoemission were from 0.4 eV too low to 1.4 eV too high. These figures are from before hydrogen was tethered to the anions in the melt. The channel's gap, which the barrier for electrons subtracts, is unchecked, as are the density, the permittivity and the bonds.", "properties": {}}, "caveats": ["The barriers rest on the dipoles of the film's faces, which the potential and the assumed amount of hydrogen set, and the standard errors leave that out. The potential feels no long-range field, and nothing keeps a film unpolarised. So a stack's barriers are for the film's middle, between faces whose own can differ by 2 eV. An insulator that is grown on a sheet may meet it quite differently, and its screening of the sheet's gap isn't included.", "A stack has a gap if r²SCAN gives it over 0.3 eV at its one k-point. The others are averaged in, and the mean is unsound if they are the majority.", "By our own rule, a cell is partly crystallised if its cations' strongest Bragg peak is over half a perfect crystal's. Glassy ones have 0.15 to 0.4 of it, and some lie between.", "The hybrid's gaps of these glasses can miss those of real films by about 2 eV either way. Silica's is 9.9 eV against a measured 8.9 (Afanas'ev and Stesmans, 2000).", "The quick quench leaves defects in some films, such as molecules of water, or silicon with under four anions."], "percent_of_stacks_with_a_gap": 100.0, "channel_gap_ev": 2.09, "values": {"electron_barrier_ev": 2.635, "hole_barrier_ev": 1.485, "insulator_gap_ev": 6.211, "density_g_cm3": 6.13, "optical_permittivity": 3.437}, "standard_errors_of_sampling": {"electron_barrier_ev": 0.087, "hole_barrier_ev": 0.076, "insulator_gap_ev": 0.055, "density_g_cm3": 0.025, "optical_permittivity": 0.021}, "standard_deviation_between_stacks_ev": 0.284, "with_the_glass_edges_from": {"r2scan": {"electron_barrier_ev": 2.043, "hole_barrier_ev": 0.182}, "hse06": {"electron_barrier_ev": 2.281, "hole_barrier_ev": 0.94}, "dielectric_dependent_pbe0_at_rest": {"electron_barrier_ev": 2.752, "hole_barrier_ev": 1.585}}, "partly_crystallised_but_counted_with_the_rest": {"stacks": "0 of 16", "cells_of_the_glass": "0 of 6"}, "estimate_for_four_sheets": {"how": "No such stack was calculated. Four free sheets' edges are placed by the potentials at their outermost sheet's atoms, in the monolayer's line-up. They are from a 6×6 k-mesh, which can widen the gap by about 0.1 eV.", "electron_barrier_ev": 2.67, "hole_barrier_ev": 1.866, "channel_gap_ev": 1.674}, "definitions": "The barrier for holes is the channel's valence edge less the insulator's, and that for electrons is the insulator's conduction edge less the channel's. By our own rule, the glass's valence edge passes over one filled level for every 20 anions, which in oxides usually puts it 0.2 to 0.7 eV under the highest, and with nitrogen can put it further. Its conduction edge passes over up to as many empty levels that are spread over fewer than ten atoms.", "run_times": ["r²SCAN and HSE06 on the channel in our DFT code, 2 runs (3 to 12 atoms): 22 to 28 s each on 16 vCPUs (AMD EPYC, Intel Xeon).", "melt, quench and vibrations of the glass with PET-MAD, 6 runs (113 atoms): 3,678 to 3,972 s each on 4 vCPUs (AMD EPYC).", "r²SCAN relaxation of the glass in our DFT code, 6 runs (113 atoms): 161 to 482 s each on 16 vCPUs (AMD EPYC, Intel Xeon).", "levels of the glass in our DFT code, once with HSE06 and twice with dielectric-dependent PBE0, 6 runs (113 atoms): 420 to 601 s each on 16 vCPUs (AMD EPYC).", "melt and quench of the film with PET-MAD, 16 runs (137 atoms): 1,039 to 3,076 s each on 4 vCPUs (AMD EPYC, Intel Xeon).", "relaxation of the sheet on the film with PET-MAD and D3, 16 runs (173 atoms): 368 to 714 s each on 4 vCPUs (AMD EPYC).", "r²SCAN+rVV10 relaxation of the stack in our DFT code, 16 runs (173 atoms): 63 to 278 s each on 16 vCPUs (AMD EPYC, Intel Xeon)."]}